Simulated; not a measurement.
{"formula": "C7H12O6", "space_group": "P2_1", "property": "effective masses", "method": {"name": "r²SCAN+rVV10 without spin–orbit coupling or phonons, as the bare bands' conductivity masses, averaged over each edge's carriers at 300 K", "program": "The DFT code and BoltzTraP2 26.3.1"}, "notes": ["A carrier's mass is the harmonic mean over directions.", "The distance to the next band is the least at one k-point, among the states within 0.1 eV of the edge.", "Coordinates of k are in the reciprocal axes of the conventional cell.", "The remaining notes are on the crystal's structure and ground state.", "In a crystal of molecules, the gap in r²SCAN+rVV10 was typically 35 to 45% narrower than by G₀W₀ in our tests."], "values": {"electron_mass_mₑ": 5.1, "electron_masses_by_direction_mₑ": {"along a": 1.9, "along b": 34, "normal to the ab plane": 48}, "electron_density_of_states_mass_mₑ": 8.1, "effective_density_of_conduction_states_at_300_K_per_cm3": 5.8e+20, "conduction_bottom_at": "zone-boundary point k = (0.5, 0, −0.5)", "distance_to_the_next_conduction_band_eV": 0.0, "hole_mass_mₑ": 7.0, "hole_masses_by_direction_mₑ": {"at 3° from [10−1]": 4.5, "along b": 8.0, "at 26° from [101]": 12}, "hole_density_of_states_mass_mₑ": 6.6, "effective_density_of_valence_states_at_300_K_per_cm3": 4.3e+20, "valence_top_at": "zone-boundary point k = (0, 0, 0.5)", "distance_to_the_next_valence_band_eV": 0.0}, "structure": {"cell": {"a": 5.499, "b": 7.927, "c": 9.207, "beta": 103.76}, "sites": [["C", "2a", 0.0466, 0, 0.2489], ["C", "2a", 0.123, 0.2077, 0.8132], ["C", "2a", 0.1559, 0.3383, 0.5775], ["C", "2a", 0.1585, 0.3771, 0.7414], ["C", "2a", 0.271, 0.9067, 0.8258], ["C", "2a", 0.3402, 0.0888, 0.8089], ["C", "2a", 0.3671, 0.2187, 0.5698], ["H", "2a", -0.0166, 0.2682, 0.5296], ["H", "2a", 0.0191, 0.1182, 0.3034], ["H", "2a", 0.0523, 0.6518, 0.2502], ["H", "2a", 0.0454, 0.0256, 0.1326], ["H", "2a", 0.1043, 0.8769, 0.738], ["H", "2a", 0.2297, 0.9498, 0.3045], ["H", "2a", 0.2548, 0.2685, 0.0238], ["H", "2a", 0.2288, 0.8889, 0.9346], ["H", "2a", 0.3102, 0.5441, 0.5174], ["H", "2a", 0.4008, 0.5617, 0.8144], ["H", "2a", 0.5053, 0.1248, 0.8956], ["H", "2a", 0.5093, 0.8051, 0.7207], ["O", "2a", 0.0996, 0.223, 0.9613], ["O", "2a", 0.154, 0.4803, 0.4874], ["O", "2a", 0.3992, 0.4387, 0.8168], ["O", "2a", 0.4248, 0.0964, 0.6695], ["O", "2a", 0.4707, 0.7937, 0.8184], ["O", "2a", 0.4831, 0.226, 0.4718]], "relaxed_in": "r²SCAN+rVV10", "starting_structure": "a measured one from the Crystallography Open Database"}, "ground_state": {"method": "r²SCAN+rVV10", "program": "dft", "energy_above_hull_meV_per_atom": 203, "magnetic_order": "none"}, "notes_on_the_results": {"notes": ["The remaining notes are on the crystal's structure and ground state.", "Its volume ends 5% smaller than in the measured structure from which it began. The calculation leaves out thermal and zero-point expansion."], "on_the_method": {"known_error": "We have no test on crystals of molecules or on bands as narrow as its electrons' and holes', whose masses depend strongly on the functional, and whose real carriers often hop as small polarons."}}, "run_times": {"this_property": ["r²SCAN+rVV10 single point with band energies, 5 runs (50 atoms, 24 k-points): from 20 s (bands at 52 k-points) to 72 s (bands at 320 k-points) on 16 vCPUs, summing to 3.5 min.", "BoltzTraP2, band interpolation and Boltzmann transport (50 atoms, 5 bands, 379 irreducible k-points): 3 s on 4 vCPUs (AMD EPYC).", "Together these used 56 vCPU-minutes."]}}